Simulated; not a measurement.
{"step": "Si• + H₂S → Si–SH + H", "site": "a dangling bond on Si, backed by one Ge, one O and one Si", "place": "0.6 Å into the Si₀.₇₅Ge₀.₂₅ from interface 1, the upper (001) face of Si₀.₇₅Ge₀.₂₅ under SiO₂", "stack": "HfO₂/SiO₂ on Si₀.₇₅Ge₀.₂₅(001)", "series": ["a molecule that passivates one dangling bond and frees an H atom (at H102, a dangling bond on Si, backed by one Ge, one O and one Si) in a stack of HfO₂/SiO₂ on Si₀.₇₅Ge₀.₂₅(001), by the molecule", "the step X• + H₂S → X–SH + H (X is the site's own atom), at the dangling bonds in a stack of HfO₂/SiO₂ on Si₀.₇₅Ge₀.₂₅(001)", "X• + H₂S → X–SH + H (X is the site's own atom), at the dangling bond that H102 leaves in a stack of HfO₂/SiO₂ on Si(001), and in stacks of the same bonding, by the channel's share of Ge"], "model": "The clean cell has 289 atoms and is 10.9 × 10.9 Å in the plane. It repeats 16 Å of Si₀.₇₅Ge₀.₂₅, 6 Å of amorphous SiO₂, 10 Å of amorphous HfO₂ and 6 Å of amorphous SiO₂, with no vacuum. The cell is a periodic stack of 16 Å of Si₀.₇₅Ge₀.₂₅(001), at Si's r²SCAN lattice in the plane, and 10 Å of amorphous HfO₂, of about 9.5 g/cm³, with 6 Å of amorphous SiO₂ between them on each side. The alloy is ordered, and its outermost plane on each face is all Si. The channel's two faces have 24 Si–O and 4 Si–H bonds, and 2 Si–Si between their own atoms. The film has just enough oxygen to close every shell. The learned potentials NEP89 and PET-MAD melted the film and cooled it over about 160 ps, with restraints that kept the faces' chosen bonds, the layers and a small dipole, and kept it from crystallising. It was chosen from several such quenches for a clean gap and a weak field in the channel, in r²SCAN, as HfO₂/SiO₂ on Si(001), whose elements were then changed. r²SCAN made and undid 12 defects in it, to let it settle, and relaxed its atoms and its period. A real interface has many local structures, and this is only one model.", "method": "Plane-wave PAW DFT in our DFT code, with waves that fade out about a cutoff of 510 eV and end at 561, the one k-point (¼, ¼, ¼) and 0.01 eV of Gaussian smearing. A model of springs sketched routes for this step, with its possible partners and the sides from which they meet. A learned potential followed those, and proposed 4 routes. The meta-GGA r²SCAN took a single point at each one's top, and relaxed the ends of each, with all atoms free in a fixed lattice. It ran a climbing-image nudged elastic band of five inner images on 2 of them, and the one with about the lowest top is given, with a preference for the named bonds and for low ends. The screened hybrid HSE06 then relaxed that route's ends and band again. The values in the double range-separated hybrid HISS and the long-range corrected hybrid LC-ωPBE are single points on HSE06's structures. The values in r²SCAN+rVV10 and the GGA RPBE are single points on r²SCAN's structures. The periodic images of each stage's fitted dipole are removed by this study's own model of layered dielectrics. Every functional's start, top and end were solved with a search for lower electronic states. This is one step at one site of one model, and another mechanism can be lower. The energies have no vibrations, tunnelling or temperature.", "known_errors": "Against 10 measured activation energies of H₂'s reaction with dangling bonds and of the H's loss, with zero-point terms, HSE06 was 0.35 eV off on average (16% of their size). That missed our marks, but beat predicting no change between like cases. The others' mean misses were: HISS 0.36 eV (17%), r²SCAN 0.39 eV (18%). At the Si and Ge of a channel, its barriers counted from H₂ in the gas were on average 0.33 eV too low (21%), and its energies to free an H atom 0.48 eV too high (18%). Some of the measured barriers count from H₂ dissolved in the oxide, which could move that first error by 0.1 eV (6%) either way. Those are all in Si, SiGe, SiC or SiO₂, and no other material's, passivant's or step's energy was checked. In 162 cases drawn at random, a wider search from another seed found a top over 0.1 eV lower in r²SCAN for 11, by up to 1.05 eV (65% of its barrier). In 124 cases, VASP's r²SCAN barrier on the same structures differed by 0.01 eV on average (0.9%). A site alone was relaxed once from the clean stack's structure, with no search for lower forms. ", "notes": ["In HSE06 and r²SCAN the H that is given off ends bonded to Si76, and not as a free atom.", "In HSE06 the program warned that an end may lie above its minimum, which would make the barrier from it too low.", "In HSE06 and r²SCAN the top is that of the reactants' approach, and S290–H292 breaks between later images, so no rates are given.", "In HSE06 the path passes a well of at least 0.25 eV, so it is more than one step, and only one of its tops was climbed.", "In HSE06 the path dips at least 0.05 eV under its end on that side of the top, so the barrier from that dip is higher.", "In r²SCAN the path passes a well of at least 0.27 eV, so it is more than one step, and only one of its tops was climbed."], "conventions": "The reaction energy is the end's less the start's. Each is this route's own local minimum, with the reactants or the products side by side, and their lowest form can lie well under it. Atoms keep their numbers in the clean stack, but for added ones and the site's own H, which follow those, and z runs across the layers. Each near atom is given in one periodic image, so a bond may cross the cell's edge. An IAO charge is an atom's charge in our DFT code's intrinsic atomic orbitals.", "bonds_in_HSE06": {"broken": ["S290–H292"], "formed": ["Si76–H292", "Si91–S290"]}, "barrier_eV": {"HSE06": 0.35, "HISS": 0.48, "LC-ωPBE": 0.54, "r²SCAN": 0.32, "r²SCAN+rVV10": 0.31, "RPBE": 0.16}, "reverse_barrier_eV": {"HSE06": 0.33, "HISS": 0.33, "LC-ωPBE": 0.37, "r²SCAN": 0.32, "r²SCAN+rVV10": 0.32, "RPBE": 0.26}, "reaction_energy_eV": {"HSE06": 0.02, "HISS": 0.16, "LC-ωPBE": 0.16, "r²SCAN": 0.0, "r²SCAN+rVV10": 0.0, "RPBE": -0.11}, "eV over the neutral dangling bond alone and H₂S in the gas": {"start": {"HSE06": 0.98, "HISS": 0.88, "LC-ωPBE": 0.95, "r²SCAN": 0.71, "r²SCAN+rVV10": 0.36, "RPBE": 1.71}, "top": {"HSE06": 1.33, "HISS": 1.37, "LC-ωPBE": 1.49, "r²SCAN": 1.03, "r²SCAN+rVV10": 0.67, "RPBE": 1.87}, "end": {"HSE06": 1.01, "HISS": 1.04, "LC-ωPBE": 1.12, "r²SCAN": 0.71, "r²SCAN+rVV10": 0.36, "RPBE": 1.61}}, "agreement_of_the_functionals": {"spread_of_the_barrier": "0.38 eV, or 109% of HSE06's barrier", "all_give_the_reaction_energy_one_sign": false}, "paths": {"HSE06": {"distance_along_it_angstrom": [0.0, 0.89, 1.96, 2.81, 3.68, 4.5, 5.16], "uncorrected_energy_eV": [0.0, 0.16, 0.36, -0.03, 0.15, 0.22, 0.03], "lengths_angstrom": {"Si76–H292": [4.31, 3.69, 3.18, 3.12, 2.87, 2.13, 1.63], "Si91–S290": [3.45, 3.39, 2.7, 2.32, 2.27, 2.16, 2.14], "S290–H292": [1.36, 1.34, 1.35, 1.36, 1.39, 2.2, 2.8]}}, "r²SCAN": {"distance_along_it_angstrom": [0.0, 0.96, 1.72, 2.3, 3.47, 4.43, 5.49], "uncorrected_energy_eV": [0.0, 0.18, 0.31, 0.32, 0.02, 0.29, 0.0], "lengths_angstrom": {"Si76–H292": [4.25, 3.73, 3.38, 3.24, 3.16, 2.65, 1.61], "Si91–S290": [3.39, 3.4, 3.05, 2.73, 2.32, 2.19, 2.15], "S290–H292": [1.38, 1.34, 1.34, 1.36, 1.36, 1.95, 2.79]}}}, "hydrogen's_vibrations_in_r²SCAN": {"moving_atoms_with_all_others_held": ["H292"], "harmonic_modes_per_cm": {"start": [490, 798, 2088], "top": [283, 899, 2395], "end": [464, 500, 1414]}, "note": "The top's unstable mode needs atoms that are held here, so it isn't among these, and the top's zero-point term keeps a mode too many.", "zero_point_energy_to_add_eV": {"barrier": {"H": 0.012, "D": 0.009}, "reverse_barrier": {"H": 0.074, "D": 0.053}, "reaction_energy": {"H": -0.062, "D": -0.044}}}, "electrons_in_HSE06": {"gap of Si₀.₇₅Ge₀.₂₅, eV": 0.91, "start": {"iao_charges": {"S290": -0.13, "H291": 0.1, "H292": 0.08, "Si91": 0.54}, "hirshfeld_spins": {"Si91": 0.46, "S290": 0.08, "Si88": 0.07}, "localised orbitals over the valence edge of Si₀.₇₅Ge₀.₂₅": [{"eV": -0.07, "spin": "up", "filling": 1.0, "largest_shares": {"Si91": 0.29, "H292": 0.09, "Si88": 0.07, "Ge81": 0.06}}]}, "top": {"iao_charges": {"S290": 0.01, "H291": 0.13, "H292": 0.09, "Si91": 0.56}, "hirshfeld_spins": {"Si91": 0.29, "S290": 0.12, "Si88": 0.06}, "localised orbitals over the valence edge of Si₀.₇₅Ge₀.₂₅": [{"eV": 1.08, "spin": "up", "filling": 1.0, "largest_shares": {"Si91": 0.26, "S290": 0.1, "Si88": 0.06}}]}, "end": {"iao_charges": {"S290": -0.26, "H291": 0.12, "H292": -0.06, "Si91": 0.74}, "hirshfeld_spins": {"H292": 0.17, "Si66": 0.17, "Si76": 0.11, "Si67": 0.09}, "localised orbitals over the valence edge of Si₀.₇₅Ge₀.₂₅": [{"eV": 0.6, "spin": "down", "filling": 0.0, "largest_shares": {"H292": 0.18, "Si66": 0.15, "Si67": 0.08, "Si76": 0.08}}]}}, "ends_in_HSE06": {"start": [{"atom": "S290", "bonds_angstrom": {"H291": 1.334, "H292": 1.359}, "bond_angles_degrees": [90.8]}, {"atom": "H291", "bonds_angstrom": {"S290": 1.334}}, {"atom": "H292", "bonds_angstrom": {"S290": 1.359}}, {"atom": "Si91", "bonds_angstrom": {"O97": 1.649, "Si88": 2.313, "Ge81": 2.349}, "bond_angles_degrees": [108.9, 109.1, 113.3]}], "end": [{"atom": "S290", "bonds_angstrom": {"H291": 1.341, "Si91": 2.144}, "bond_angles_degrees": [96.3]}, {"atom": "H291", "bonds_angstrom": {"S290": 1.341}}, {"atom": "H292", "bonds_angstrom": {"Si76": 1.63}}, {"atom": "Si91", "bonds_angstrom": {"O97": 1.663, "S290": 2.144, "Si88": 2.32, "Ge81": 2.324}, "bond_angles_degrees": [99.0, 103.5, 107.1, 109.8, 117.1, 120.7]}]}, "near_atoms_in_HSE06_angstrom": {"start": {"H292": [-0.91, -0.46, 1.09], "S290": [0.41, -0.47, 1.44], "H291": [0.58, -1.64, 0.82], "Si92": [1.04, 2.08, -0.23], "Si84": [2.0, 0.17, -1.33], "O103": [0.29, 2.23, 1.25], "Si91": [-2.31, -1.61, -0.36], "Si76": [0.74, -1.22, -2.82], "Ge81": [-0.67, -2.7, -1.63], "Si83": [-0.62, 2.81, -1.69], "O106": [3.0, -1.52, 1.32], "Si275": [-1.01, 2.69, 2.12], "O205": [-1.86, 1.43, 2.69], "Si88": [-3.41, 0.07, -1.51], "Si95": [3.62, -1.05, -0.12], "Si75": [-2.03, 1.39, -2.89], "O101": [0.91, -3.65, 1.05], "O129": [-2.96, -0.94, 2.58], "O272": [-1.12, -2.94, 2.68], "Si67": [-0.67, 0.01, -4.23], "Si175": [-3.27, 0.65, 2.77], "Si90": [0.41, -4.33, -0.34], "O97": [-3.42, -2.72, 0.15], "Si119": [0.42, -3.51, 2.59], "O236": [1.68, -2.7, 3.25], "Si160": [3.15, -2.24, 2.74], "Si94": [-4.5, -3.88, -0.29]}, "top, those over 0.1 Å from the start": {"H292": [0.0, 0.0, 0.0], "S290": [-0.29, -0.64, 1.15], "H291": [0.42, -1.7, 0.75], "O103": [0.32, 2.12, 1.25], "O106": [2.93, -1.44, 1.3]}, "end, those over 0.1 Å from the start": {"H292": [-0.33, -0.17, -1.97], "S290": [-0.74, -0.6, 0.77], "H291": [0.29, -1.43, 0.57], "Si92": [1.09, 1.99, -0.17], "O103": [0.38, 2.05, 1.34], "Si91": [-2.14, -1.67, -0.46], "Ge81": [-0.63, -2.87, -1.76], "Si83": [-0.55, 2.73, -1.67], "O106": [2.92, -1.42, 1.31], "Si275": [-0.92, 2.6, 2.16], "O205": [-1.84, 1.45, 2.83], "O101": [0.82, -3.55, 1.03], "O129": [-3.05, -0.9, 2.63], "O97": [-3.24, -2.71, 0.22], "O236": [1.61, -2.6, 3.21], "Si94": [-4.36, -3.85, -0.23]}}, "other_routes_in_r²SCAN": ["Its top lies 0.13 eV under the given one's, and in it Si84–Si92 also breaks, Si92–S290 also forms and Si91–S290 doesn't change as named."], "run_times": ["r²SCAN relaxation in our DFT code (289 atoms): 197 s on 16 vCPUs (AMD EPYC).", "r²SCAN single point with a search for lower states in our DFT code, 5 runs (288 to 291 atoms): 220 to 583 s each on 32 vCPUs (AMD EPYC, AMD EPYC 9755, Intel Xeon).", "sketches of the reaction's routes from a model of springs: 5 s on 2 vCPUs (AMD EPYC).", "searches for saddles and their ends with a learned potential, and not DFT (291 atoms): 137 s on one shared H100.", "r²SCAN single point in our DFT code, 4 runs (291 atoms): 106 to 160 s each on 32 vCPUs (Intel Xeon).", "r²SCAN relaxation of a reaction's end in our DFT code, 7 runs (288 to 291 atoms): 280 to 1,238 s each on 32 vCPUs (AMD EPYC 9755, Intel Xeon).", "r²SCAN relaxation of a reaction's end in our DFT code, 4 runs (291 atoms): 18 to 30 s each on one H100.", "r²SCAN elastic band in our DFT code, 3 runs (291 atoms): 167 to 270 s each on one H100.", "HSE06 relaxation in our DFT code (289 atoms): 642 s on 32 vCPUs (AMD EPYC).", "HSE06 single point with a search for lower states in our DFT code, 2 runs (288 to 289 atoms): 63 to 87 s each on one H200.", "HSE06 relaxation of a reaction's end in our DFT code, 2 runs (291 atoms): 52 to 53 s each on one H100.", "HSE06 elastic band in our DFT code (291 atoms): 641 s on one H100.", "HSE06 single point with a search for lower states in our DFT code, 3 runs (291 atoms): 73 to 98 s each on one H100.", "HSE06 relaxation of a reaction's end in our DFT code (288 atoms): 37 s on one H200.", "HISS single point with a search for lower states in our DFT code, 4 runs (289 to 291 atoms): 105 to 122 s each on one H100.", "HISS single point with a search for lower states in our DFT code (288 atoms): 80 s on one H200.", "RPBE single point with a search for lower states in our DFT code, 5 runs (288 to 291 atoms): 91 to 488 s each on 32 vCPUs (AMD EPYC, AMD EPYC 9755, Intel Xeon).", "r²SCAN+rVV10 single point with a search for lower states in our DFT code, 5 runs (288 to 291 atoms): 119 to 891 s each on 32 vCPUs (AMD EPYC, AMD EPYC 9755, Intel Xeon).", "LC-ωPBE single point with a search for lower states in our DFT code, 3 runs (291 atoms): 158 to 233 s each on one H100.", "LC-ωPBE single point with a search for lower states in our DFT code, 2 runs (288 to 289 atoms): 138 to 144 s each on one H200.", "r²SCAN displacements of hydrogen in our DFT code, 3 runs (291 atoms): 413 to 1,320 s each on 32 vCPUs (AMD EPYC, AMD EPYC 9755, Intel Xeon)."]}